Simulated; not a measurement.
{"reaction": "Cu(tfac) → Cu + tfac", "what": "Loss of tfac from (trifluoroacetylacetonato)copper as a radical, in the gas", "ligands": {"tfac": "trifluoroacetylacetonato"}, "about": "Each species is calculated as one uncharged molecule in vacuum, in its lowest form found, whatever its form in a real solid, liquid or vapour. Molecules are chosen to fill series, and some have never been made.", "series": ["Loss of tfac from M(tfac) as a radical, in the gas", "Loss of X from CuX as a radical, in the gas"], "method": {"program": "The DFT code, in Gaussian basis sets, with all electrons and scalar relativity (X2C).", "structures": "Shapes, conformers and spins were searched with the learned potential OrbMol-v2. The lowest few of each spin were then relaxed in PBE0-D3(BJ), which also gave the harmonic vibrations. That used x2c-TZVPPall on C and H, and the energies' basis on other atoms.", "energies": "Single points on those structures, each with a search for lower electronic states, in x2c-TZVPPall (quadruple zeta from K on) with added diffuse functions, and with no counterpoise correction. Open shells are unrestricted, and so is a singlet where that lowers it. Each species has the spin that is lowest in ωB97M-V, which is the main method. ωB97M(2) is a double hybrid. Its second-order term can fail badly for a partly filled d shell, above all in the first row.", "CCSD(T)": "On restricted Hartree–Fock orbitals, in x2c-TZVPPall, plus MP2's change on going to x2c-QZVPPall with added diffuse functions. Hf to Hg instead have cc-pwCVTZ-PP and cc-pwCVQZ-PP, with core potentials. The valence is correlated, with any shells just under it, and the rest is frozen. It isn't extrapolated to a complete basis. Where CCSD(T)'s reference wasn't Hartree–Fock's lowest determinant, both runs of MP2 kept that reference, by maximum overlap. ", "thermal_terms": "An ideal gas at 1 bar, of rigid rotors with PBE0-D3(BJ)'s unscaled harmonic vibrations. The entropy of modes under about 100 cm⁻¹ is damped by Grimme's formula. Only one conformer counts, so entropies and free energies of floppy molecules are rough. All the methods share these terms, and the spin–orbit shift.", "charges_and_bond_orders": "Intrinsic charges and spin populations come from the DFT code's own form of intrinsic atomic orbitals, and bond orders are Wiberg–Mayer indices in similar orbitals.", "spin_orbit_coupling": "Only degenerate radicals' first-order lowering is counted, from their PBE0 orbitals, or for a free atom from the DFT code's built-in PBE atom."}, "check_against_measurements": "This reaction counts as unchecked, as the check had too few cases like it. On 30 measured transition metals' bond enthalpies (nearly all to F, Cl or methyl, and none of them to Zr or Hf), ωB97M-V is off by a mean of 18 kJ/mol (4.8%), and passes the marks that were set beforehand.", "check_of_the_search": "Of 139 random reactions that were searched again, with 2.5 times the effort and other random starts, 0 of 263 species and 2 of 32 saddles came out over 4 kJ/mol lower. The largest fall in a barrier was 41 kJ/mol (13%). The reaction enthalpies moved by a mean of 0.1 kJ/mol (0.04%). That leaves out 1 whose repeat hadn't ended.", "doubts": ["Some of these results are doubtful; see the notes after them."], "products_less_reactants": {"enthalpy_at_298_K_kJ_per_mol": {"ωB97M-V": 346.0, "PBE0-D3(BJ)": 329.5, "r²SCAN-D4": 354.5, "ωB97M(2)": 361.2, "CCSD(T)": 366.4}, "agreement": "The 5 values agree on its sign. They span 37 kJ/mol, or 11% of ωB97M-V's.", "its_parts_kJ_per_mol": {"ωB97M-V electronic energy": 351.7, "spin–orbit shift": 0.0, "PBE0-D3(BJ) zero-point energy": -9.1, "heating to 298 K": 3.3}, "PBE0-D3(BJ)_entropy_at_298_K_J_per_mol_K": 143, "ωB97M-V_Gibbs_energy_at_1_bar_kJ_per_mol": {"298 K": 303, "500 K": 274, "700 K": 245}, "D3(BJ)_dispersion's_part_of_PBE0's_value_kJ_per_mol": 7.2}, "the_broken_bond_in_PBE0-D3(BJ)": {"ligand": "tfac", "binds": "by 2 of its 2 possible donor atoms", "distances_Å": {"Cu–O": [1.885, 1.889]}, "sum_of_those_bonds'_orders": 0.57, "ligand's_intrinsic_charge_e": -0.73, "ligand's_Bader_charge_e": -0.72, "electronic_energy_to_part_the_unrelaxed_fragments_kJ_per_mol": 391, "their_relaxation_afterwards_kJ_per_mol": {"the rest": 0, "the ligand": -56}}, "ceilings_on_the_rate": {"method": "A rough ceiling, as no path was searched: the equilibrium constant, times the rate at which the two products would rejoin if every collision of hard spheres 5 Å across did so, and at most kT/h. A barrier to rejoining, a change of spin or the need to line up makes the real rate lower, perhaps by powers of ten. It's the forward rate alone, in the high-pressure limit, so a small molecule at a reactor's pressure can be far slower, and a surface far faster. The rates aren't checked against measurements, and an error of 10 kJ/mol changes one 8-fold at 300 °C. The methods share their entropies, whose error can be tenfold too, and isn't in the spread.", "200 °C": {"log10_of_the_rate_per_s": {"ωB97M-V": -20.9, "PBE0-D3(BJ)": -19.1, "r²SCAN-D4": -21.9, "ωB97M(2)": -22.6, "CCSD(T)": -23.2}, "spread_across_methods_in_powers_of_ten": 4.1, "in_ωB97M-V": {"set_by": "the products' parting", "ΔH_kJ_per_mol": 347, "log10_of_the_prefactor_of_exp(−ΔH/RT)_per_s": 17.3}}, "300 °C": {"log10_of_the_rate_per_s": {"ωB97M-V": -14.3, "PBE0-D3(BJ)": -12.8, "r²SCAN-D4": -15.1, "ωB97M(2)": -15.7, "CCSD(T)": -16.1}, "spread_across_methods_in_powers_of_ten": 3.4, "in_ωB97M-V": {"set_by": "the products' parting", "ΔH_kJ_per_mol": 347, "log10_of_the_prefactor_of_exp(−ΔH/RT)_per_s": 17.3}}, "400 °C": {"log10_of_the_rate_per_s": {"ωB97M-V": -9.6, "PBE0-D3(BJ)": -8.3, "r²SCAN-D4": -10.3, "ωB97M(2)": -10.8, "CCSD(T)": -11.2}, "spread_across_methods_in_powers_of_ten": 2.9, "in_ωB97M-V": {"set_by": "the products' parting", "ΔH_kJ_per_mol": 347, "log10_of_the_prefactor_of_exp(−ΔH/RT)_per_s": 17.3}}}, "species": [{"species": "Cu(tfac)", "name": "(trifluoroacetylacetonato)copper", "formula": "C5H4CuF3O2", "spin": "singlet", "spins_tried": ["singlet", "triplet"], "starts_relaxed": {"by the learned potential": 30, "by DFT, until clearly higher": 4}, "in_PBE0-D3(BJ)": {"bonds_to_the_centre": [{"ligand": "tfac", "count": 1, "binds": "by 2 of its 2 possible donor atoms", "distances_Å": {"Cu–O": [1.885, 1.889]}, "sum_of_those_bonds'_orders": 0.57, "ligand's_intrinsic_charge_e": -0.73}], "angles_degrees": {"O–Cu–O": [113]}, "centre's_charge_e": {"intrinsic": 0.73, "Bader": 0.71}, "dipole_moment_D": 3.09, "highest_filled_level_eV": -6.44, "orbital_gap_eV": 4.51, "zero_point_energy_kJ_per_mol": 235.8, "entropy_at_298_K_J_per_mol_K": 440, "strongest_harmonic_infrared_bands_[cm⁻¹,km/mol]": [[1191, 258], [1320, 422], [1507, 310], [1565, 215], [1639, 395]], "atoms_Å": "Cu 0.000 0.000 0.000; F 3.649 2.163 1.508; C 3.133 1.185 2.256; F 4.152 0.462 2.729; F 2.521 1.748 3.300; C 2.125 0.363 1.431; O 1.179 1.085 1.000; C 2.377 -0.997 1.276; C 1.630 -1.977 0.575; C 2.147 -3.384 0.577; O 0.552 -1.801 -0.067; H 3.272 -1.358 1.759; H 3.081 -3.491 1.124; H 2.291 -3.709 -0.455; H 1.392 -4.039 1.016"}}, {"species": "Cu", "name": "copper atom", "formula": "Cu", "spin": "doublet", "⟨S²⟩_in_ωB97M-V": 0.75, "in_PBE0-D3(BJ)": {"centre's_intrinsic_spin_population": 1.0, "dipole_moment_D": 0.0, "highest_filled_level_eV": -5.53, "orbital_gap_eV": 2.73, "zero_point_energy_kJ_per_mol": 0.0, "entropy_at_298_K_J_per_mol_K": 166, "atoms_Å": "Cu 0.000 0.000 0.000"}}, {"species": "tfac", "name": "the neutral radical of the trifluoroacetylacetonato ligand", "formula": "C5H4F3O2", "smiles": "CC(=O)C=C([O])C(F)(F)F", "spin": "doublet", "⟨S²⟩_in_ωB97M-V": 0.773}], "notes_on_the_results": {"doubts": ["The DFT code warned of Cu in CCSD(T) (reference not lowest), so that method's value is less sure."]}, "run_times": ["search over shapes, conformers and spins, with the learned potential OrbMol-v2, 2 runs (14 to 15 atoms): 53 to 104 s each on 4 vCPUs (AMD EPYC).", "PBE0-D3(BJ) relaxations and vibrations, in the DFT code, 2 runs (14 to 15 atoms): 89 to 687 s each on 8 vCPUs (AMD EPYC).", "single points in four functionals, with PBE0's charges and bond orders, in the DFT code, 2 runs (14 to 15 atoms): 87 to 425 s each on 8 vCPUs (AMD EPYC).", "PBE0-D3(BJ) relaxations and vibrations, in the DFT code (1 atoms): 16 s on 4 vCPUs (AMD EPYC).", "single points in four functionals, with PBE0's charges and bond orders, in the DFT code (1 atoms): 23 s on 4 vCPUs (AMD EPYC).", "CCSD(T) in a triple-zeta basis, and MP2 in a quadruple-zeta one, in the DFT code (15 atoms): 976 s on 16 vCPUs (AMD EPYC).", "CCSD(T) in a triple-zeta basis, and MP2 in a quadruple-zeta one, in the DFT code, 2 runs (1 atoms): 8 to 10 s each on 4 vCPUs (AMD EPYC).", "CCSD(T) in a triple-zeta basis, and MP2 in a quadruple-zeta one, in the DFT code, in which at least one calculation stopped for want of memory (14 atoms): 217 s on 16 vCPUs (AMD EPYC).", "CCSD(T) in a triple-zeta basis, and MP2 in a quadruple-zeta one, in the DFT code (14 atoms): 1,114 s on 32 vCPUs (AMD EPYC).", "PBE0-D3(BJ) single points of the two unrelaxed fragments, in the DFT code (14 atoms): 22 s on 4 vCPUs (AMD EPYC)."]}